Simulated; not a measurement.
{"formula": "RbNaFe2Br8", "space_group": "C2/m", "property": "altermagnetism and spin splitting", "method": {"name": "r²SCAN+U+rVV10 (U = 2.5 eV on Fe)", "program": "dft", "known_error": "Its classing of a given order agreed with a second analysis for all 137 antiferromagnets in our tests, so it is as sure as the calculated order and structure."}, "notes": ["In the calculated order, spins are opposed in all of the Fe–Fe pairs at 5.15 Å and in none at 5.58 Å. The real crystal's pattern can be another.", "The remaining notes are on the crystal's structure and ground state.", "In our tests on five chlorides and bromides, the gap in r²SCAN with a U was up to 1.5 eV too narrow.", "r²SCAN+U+rVV10 can choose the wrong magnetic order, or give one to a crystal that really has none."], "values": {"is_altermagnet": false, "largest_spin_moment_within_a_sphere_μB": 3.89}, "structure": {"cell": {"a": 10.872, "b": 7.713, "c": 9.928, "beta": 99.39}, "sites": [["Rb", "2a", 0, 0, 0], ["Na", "2c", 0, 0, 0.5], ["Fe", "4i", 0.4051, 0, 0.7213], ["Br", "4i", 0.2673, 0, 0.5145], ["Br", "4i", 0.317, 0, 0.922], ["Br", "8j", 0.0363, 0.2538, 0.7249]], "relaxed_in": "r²SCAN+U+rVV10 (U = 2.5 eV on Fe)", "starting_structure": "a calculated one from the Alexandria database"}, "ground_state": {"method": "r²SCAN+U+rVV10", "program": "dft", "energy_above_hull_meV_per_atom": 34, "magnetic_order": "antiferromagnetic"}, "notes_on_the_results": {"notes": ["It isn't an altermagnet, since a translation takes one spin's atoms to the other's, which makes the two spins' bands the same at every k-point. None of the orders that were searched is one."]}}